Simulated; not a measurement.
{"formula": "Lu2MgWO6", "space_group": "P1", "property": "effective masses", "method": {"name": "r²SCAN+U without spin–orbit coupling or phonons, as the bare bands' conductivity masses, averaged over each edge's carriers at 300 K", "program": "The DFT code and BoltzTraP2 26.3.1"}, "notes": ["A carrier's mass is the harmonic mean over directions.", "The distance to the next band is the least at one k-point, among the states within 0.1 eV of the edge.", "Spin–orbit coupling on its heavy atoms can change the masses markedly.", "r²SCAN puts lutetium's filled 4f level too high, so it may form the valence top here or mix into it, where a real crystal's doesn't.", "The moments are held in their order, which a real crystal may have lost at 300 K. Another order, even of nearly the same energy, can halve or double a heavy mass.", "These masses can depend strongly on the U, and with the same U two codes differed by a quarter in one of our tests. Real carriers in such a crystal may hop as small polarons, which are left out.", "The remaining notes are on the crystal's structure and ground state.", "The gap in r²SCAN+U may be too narrow, but a U on Mo or W can also open a gap in a crystal that is really a metal.", "The magnetic orders were compared without spin–orbit coupling, which is strong on W, and can change which is lowest.", "r²SCAN+U can choose the wrong magnetic order, or give one to a crystal that really has none."], "caution": "Some of these results are doubtful; see the notes after them.", "values": {"electron_mass_mₑ": 11, "electron_masses_by_direction_mₑ": {"at 15° from the normal to the bc plane": 7.2, "at 18° from the normal to the ab plane": 11, "at 4° from b": 32}, "electron_density_of_states_mass_mₑ": 11, "effective_density_of_conduction_states_at_300_K_per_cm3": 9.4e+20, "distance_to_the_next_conduction_band_of_its_spin_eV": 0.82, "hole_mass_mₑ": 13, "hole_masses_by_direction_mₑ": {"at 10° from b": 6.5, "at 13° from the normal to the bc plane": 24, "at 27° from [101]": 37}, "hole_density_of_states_mass_mₑ": 13, "effective_density_of_valence_states_at_300_K_per_cm3": 1.1e+21, "distance_to_the_next_valence_band_of_its_spin_eV": 0.02}, "structure": {"cell": {"a": 5.357, "b": 5.453, "c": 5.471, "alpha": 60.96, "beta": 61.77, "gamma": 89.21}, "sites": [["Lu", "1a", 0, 0, 0], ["Lu", "1a", 0.4187, 0.499, 0.0121], ["Mg", "1a", 0.2222, 0.7817, 0.4931], ["W", "1a", 0.7095, 0.2842, 0.5019], ["O", "1a", 0.0269, 0.1014, 0.3595], ["O", "1a", 0.0556, 0.6065, 0.3412], ["O", "1a", 0.3501, 0.4258, 0.6793], ["O", "1a", 0.3953, 0.9311, 0.6653], ["O", "1a", 0.6062, 0.0906, 0.9837], ["O", "1a", 0.8017, 0.5742, 0.0392]], "relaxed_in": "r²SCAN+U (U = 3 eV on W)", "starting_structure": "a calculated one from the Alexandria database"}, "ground_state": {"method": "r²SCAN+U", "program": "dft", "energy_above_hull_meV_per_atom": 152, "magnetic_order": "antiferromagnetic"}, "notes_on_the_results": {"notes": ["HSE06 puts a band edge in another valley, so the masses may differ from these.", "The magnetic cell is twice as large as the crystal's primitive cell. That folds the bands, so the next band can be the same one, brought from another wavevector.", "The remaining notes are on the crystal's structure and ground state.", "The lowest calculated mixture of competing phases rests on the fitted energy of W, with which that metal's compounds are usually off by 0.1 eV for each of its atoms, and seldom by over 0.3. Alloys and other metal-rich compounds of W are left out in r²SCAN+U, and one of them might lower the mixture."], "on_the_method": {"known_error": "We have no test on magnets or on bands as narrow as its electrons' and holes', whose masses depend strongly on the functional and the U, and whose real carriers often hop as small polarons."}}, "run_times": {"this_property": ["r²SCAN+U single point with band energies, 5 runs (20 atoms, 196 k-points, spin-polarised): from 40 s (bands at 1 k-point) to 3.2 min (bands at 320 k-points) on 16 vCPUs (Intel Xeon), summing to 11 min.", "BoltzTraP2, band interpolation and Boltzmann transport (20 atoms, 6 bands, 382 irreducible k-points): 6 s on 4 vCPUs (AMD EPYC).", "Together these used 2.9 vCPU-hours."]}}